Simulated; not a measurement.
{"formula": "Nd2CuO4", "space_group": "I4/mmm", "property": "each d shell's own U and V, and the gap and moments with them", "method": {"name": "linear response for U and V, starting from the crystal as relaxed in r²SCAN+U (U = 3 eV on Cu)", "program": "dft", "settings": {"element": "Cu"}, "run_in": "PBEsol+U+V", "as_run": ["The DFT code calculated U and V by linear response in PBEsol, in the ground state's magnetic order and with no atom moved, and repeated that until they were self-consistent."], "by_quantity": ["band gap, spin moment of Cu: PBEsol with its own U and V"], "in_general": "U, the repulsion within a d shell, and V, that with the ligands' p shells, come from their occupations' response to shifted levels, self-consistently in PBEsol, on the ground state's structure and magnetic order. A U belongs to its functional and orbitals, here the 2+ ions'. Gaps missed measured ones by 0.7 eV on average. A 3d oxide's valence top can be falsely O p, as in LiCoO₂. The DFT code calculates the states, their responses and each U and V. Our own scripts take means, gaps and orbitals' shares from its outputs, and the middle of any V that it gives only as a range.", "caveats": ["U and V are calculated, but the orbitals on which they act were chosen here partly for giving gaps nearer to some measured ones, perhaps including this crystal's.", "Our PAW files hold the 4f electrons of Nd in the core, as those of a trivalent ion, so its 4f moments and levels are left out unless a method treats that shell by name."]}, "notes": ["The DFT code calculated U and V by linear response in PBEsol, in the ground state's magnetic order and with no atom moved, and repeated that until they were self-consistent."], "values": {"mean_U_by_linear_response_in_eV": 9.41, "mean_V_to_the_ligands_by_linear_response_in_eV": 0.88, "band_gap_by_PBEsol+U+V_in_eV": 1.45, "largest_moment_of_an_atom_by_PBEsol+U+V_in_μB": 0.65, "d_share_of_the_valence-band_top_by_PBEsol+U+V_in_%": 1}, "structure": {"cell": {"a": 3.957, "c": 12.247}, "sites": [["Nd", "4e", 0, 0, 0.351], ["Cu", "2a", 0, 0, 0], ["O", "4c", 0, 0.5, 0], ["O", "4d", 0, 0.5, 0.25]], "relaxed_in": "r²SCAN+U (U = 3 eV on Cu)", "starting_structure": "a measured one from the Crystallography Open Database"}, "notes_on_the_results": {"notes": ["U: Cu 9.41 eV. V: Cu–O 0.88 eV at 1.98 Å.", "Raising the d levels of one Cu atom drives electrons out of its shell at 0.0977 per eV with the potential held, and at 0.0516 once the other electrons have responded. U is roughly the difference of those two rates' reciprocals.", "Occupations of the natural d orbitals, out of 1: Cu, 9.25 electrons, majority 0.99 × 5 and minority 0.99 × 3, 0.97, 0.35.", "Band gap: U and V give 1.45 eV, the same U alone gives 1.39 eV, and plain PBEsol gives none.", "Moments within atomic spheres, with U and V, with the same U alone and with neither, in turn: Cu 0.65, 0.68 and 0.00 μB.", "Within 0.3 eV of the k-mesh's band edges, the valence band is 94% O p, and the conduction band 70% Cu d, 6% O p and 25% other orbitals. Here d is counted on the 2+ ions' orbitals, and the other orbitals are all the rest, such as s bands and the other cations' empty shells. So large a U sinks the filled d levels too far: the top came out mostly O p even in oxides whose real top is a 3d shell's, such as LiCoO₂, so this can't show whether the real top is d or p."]}, "run_times": {"this_calculation": ["PBEsol+U+V self-consistent Hubbard parameters by DFPT with ground states and bands (14 atoms, 2×2×2 k-mesh, 15-point q-mesh, spin-polarised): 4.8 min on 16 vCPUs (AMD EPYC)."]}}